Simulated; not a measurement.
{"material": "amorphous SiO₂/largely crystalline HfO₂ with an oxide layer of 50% P and 50% U", "family": "dipole layers between amorphous silica and largely crystalline hafnia", "design": {"dopant": "U", "codopant": "P", "share": 50}, "added_cations_1e14_per_cm2": {"P": 3.63, "U": 3.63}, "method": "Learned potentials made this structure. NEP89 quenched the two films, and PET-MAD relaxed them, and then, with every mass set to 25 u, melted the middle of the stack at 5000 K, held it at 3200 K for 4.5 ps, cooled it to 1400 K in 9 ps and then to 100 K, and relaxed it. r²SCAN at 500 eV (PAW, Γ point, dipole correction) then relaxed it for up to 12 steps, towards 0.12 eV/Å. Atoms tagged 0 stayed where the potentials put them, and those tagged 2 moved as one body. The undoped stacks' and crystalline oxides' values were calculated beforehand in the DFT code, with the same PAW files. A threshold shift is the vacuum step of a blank, which is the same stack with a layer of HfO₂, less this stack's. In trials with P alone, no chain of bonds joined the silica to the hafnia in 3 of 16 cells. The shift of such a cell is that of two separate faces with the oxide between them, and not of a bonded gate stack.", "check_against_measurements": "This method missed its check: for six elements, differences between mean shifts were 0.32 V off, where 0.25 was allowed and predicting no change gives 0.44. That supports a large change's direction, and not its size. The other quantities are unchecked. No measured shift was compared for P. No measured shift was compared for U.", "limits": "There is no silicon channel, gate metal or fixed charge, and the layer was put at the interface by hand. The potentials have no explicit long-range electrostatics. PET-MAD's energies favour large dipoles more than r²SCAN's do, so it probably exaggerates differences between layers. The slab's free faces can set its gap. The melt's height is fixed by an assumed volume for each oxide, which the added thickness mostly repeats.", "note": "This is one small glass. Its step scatters from glass to glass by 0.6 to 1.2 V, depending on the layer, so only the mean of many is a prediction. A state's shares are as the DFT code divides it among the atoms, and another division would give other shares.", "zero_of_the_shifts": "The blank only adds HfO₂ to HfO₂, which should shift nothing, yet its vacuum step lies 0.26 ± 0.05 V from that of the stack with no layer, for an unknown cause. So the zero of these shifts is unsure by about that much, and those from the blank were mostly more negative than the measured ones.", "threshold_shift_of_all_cells_V": {"mean": -0.467, "standard_error": 0.073, "cells": 119, "mean_from_the_stack_with_no_layer": -0.19}, "r2SCAN": {"vacuum_step_hafnia_less_silica_eV": -1.678, "slab_gap_eV": 0.619, "highest_filled_state_shares": {"Si": 0.0, "O": 0.68, "Hf": 0.02, "P": 0.0, "U": 0.3}, "lowest_empty_state_shares": {"Si": 0.0, "O": 0.1, "Hf": 0.0, "P": 0.0, "U": 0.9}, "threshold_shift_V": -0.188, "largest_force_left_eV_per_angstrom": 0.101, "dopants": {"P": {"effective_coordination_number": 3.97, "oxygen_bond_angstrom": 1.535, "share_of_its_oxygens_on_Si": 0.12, "share_of_its_oxygens_on_Hf": 0.75}, "U": {"effective_coordination_number": 3.86, "oxygen_bond_angstrom": 1.954, "share_of_its_oxygens_on_Si": 0.11, "share_of_its_oxygens_on_Hf": 0.5}}, "Si_O_Si_bridges": 46, "oxygens_on_one_Si": 5, "O_O_bonds": 0}, "structure_from_the_learned_potentials": {"cell_angstrom": [10.5, 10.5, 31.0], "elements": "Si O O O O Si O Si O O O O O O O O Si O O O O Si Si O Si Si Si Si O O O O O O O O O Si O O O Si Si O O O Si O Si Si Si Si O O Si O O O O O O O Si Si O O Si Si O Si O O O O O O O Hf O O O O O O Hf Hf Hf Hf Hf Hf Hf O O Hf Hf Hf Hf Hf Hf Hf Hf Hf Hf O O O O O Hf O O O Hf O O Hf O O O O O O O O O O O O O Hf O O Hf O O O O O Hf O O O O O P U O U U O O O O O O O P O O O O P U O O O O O O O O O O P", "tags": "000001100110010111111111100010001000000110111110011101001001010011111110221112121112121112222121111112212212211121221112221222122211222211122112111111111111111111111111111111", "positions_angstrom": [[9.438, 1.567, 7.61], [3.667, 6.087, 7.769], [10.252, 8.343, 5.989], [7.912, 2.169, 7.763], [0.241, 3.894, 8.891], [0.961, 8.185, 12.208], [5.487, 2.102, 14.218], [0.986, 3.529, 7.518], [6.335, 0.138, 7.524], [6.339, 6.068, 12.275], [4.527, 10.252, 10.586], [3.45, 8.221, 9.293], [4.907, 9.695, 5.632], [1.176, 2.045, 11.105], [9.073, 8.654, 8.489], [1.283, 6.723, 12.824], [1.874, 5.386, 12.11], [7.104, 10.437, 11.117], [1.188, 5.396, 10.639], [4.261, 10.381, 13.153], [2.484, 8.814, 11.901], [6.237, 7.218, 11.079], [8.536, 0.504, 11.67], [10.094, 2.784, 13.061], [10.262, 4.999, 9.967], [6.342, 1.71, 7.88], [2.511, 9.424, 8.703], [1.383, 8.343, 6.193], [0.236, 8.991, 13.401], [2.467, 2.821, 7.64], [5.47, 8.047, 7.573], [5.261, 2.635, 7.063], [8.425, 2.042, 11.172], [9.355, 0.16, 6.829], [1.267, 4.969, 6.844], [10.402, 2.577, 6.754], [9.43, 6.233, 9.229], [3.481, 10.419, 6.044], [10.253, 1.352, 9.004], [1.743, 10.318, 9.779], [5.482, 6.643, 9.76], [2.72, 5.62, 6.523], [4.415, 1.521, 13.076], [9.236, 4.481, 11.142], [5.915, 1.755, 9.413], [5.134, 8.154, 11.934], [1.305, 2.406, 12.739], [7.583, 8.795, 6.244], [6.082, 9.27, 6.709], [5.774, 0.818, 10.694], [4.012, 9.379, 11.882], [9.193, 7.721, 9.845], [2.229, 6.995, 5.759], [9.918, 10.447, 11.018], [9.071, 9.065, 6.9], [2.196, 9.582, 5.474], [1.536, 4.087, 12.979], [1.453, 8.596, 7.799], [3.56, 4.339, 5.856], [7.735, 7.725, 10.67], [3.37, 10.364, 7.685], [10.451, 7.981, 10.891], [4.518, 7.212, 8.582], [3.714, 2.834, 6.543], [8.813, 0.266, 13.251], [7.211, 8.032, 16.608], [10.328, 10.489, 13.917], [8.899, 3.242, 12.14], [3.031, 2.258, 12.956], [0.567, 0.824, 10.258], [5.356, 1.881, 11.81], [3.457, 1.497, 5.613], [0.202, 9.874, 23.499], [3.706, 2.1, 23.708], [9.016, 8.926, 21.844], [10.034, 4.335, 19.554], [5.37, 8.712, 21.798], [7.205, 0.628, 25.088], [8.371, 0.792, 21.127], [7.201, 9.874, 23.501], [2.417, 2.477, 15.598], [10.457, 1.98, 20.824], [2.065, 3.582, 21.426], [5.453, 7.035, 25.519], [7.279, 5.343, 21.568], [3.704, 0.626, 25.087], [7.04, 2.295, 21.018], [7.201, 9.679, 21.319], [3.811, 10.382, 21.26], [1.953, 8.465, 23.984], [8.954, 3.218, 24.004], [8.952, 4.592, 25.473], [1.954, 1.778, 25.523], [9.261, 1.888, 16.502], [5.454, 8.465, 23.984], [10.406, 0.001, 21.445], [0.07, 9.948, 17.699], [3.778, 10.287, 17.878], [5.272, 7.522, 20.049], [3.831, 4.782, 21.395], [8.03, 7.632, 18.399], [7.202, 5.884, 25.098], [3.703, 5.885, 25.098], [9.055, 6.116, 21.892], [8.952, 7.034, 25.519], [5.452, 9.839, 25.451], [5.345, 6.121, 21.654], [1.951, 4.592, 25.472], [5.454, 3.217, 24.004], [1.389, 5.684, 16.736], [8.816, 0.385, 17.687], [9.808, 8.188, 18.067], [0.203, 5.884, 25.097], [5.576, 3.512, 21.89], [3.701, 4.625, 23.518], [0.204, 0.628, 25.087], [8.474, 5.648, 18.06], [7.522, 3.41, 13.079], [6.83, 9.038, 19.463], [0.202, 4.626, 23.517], [5.453, 4.593, 25.472], [7.204, 4.626, 23.518], [1.987, 0.643, 21.59], [0.204, 2.103, 23.708], [8.956, 9.837, 25.452], [1.952, 7.034, 25.517], [5.691, 0.747, 21.469], [3.703, 7.348, 23.702], [0.202, 7.348, 23.7], [8.954, 8.464, 23.984], [3.357, 5.47, 14.615], [8.631, 3.497, 21.924], [1.955, 3.217, 24.004], [8.954, 1.777, 25.526], [7.203, 7.348, 23.701], [7.205, 2.102, 23.709], [10.15, 0.182, 15.516], [2.403, 3.398, 18.494], [0.066, 5.053, 21.437], [5.456, 1.777, 25.526], [1.954, 9.839, 25.452], [3.267, 6.683, 20.232], [0.507, 10.137, 19.66], [3.698, 9.873, 23.499], [6.705, 3.077, 14.364], [4.808, 5.856, 13.607], [3.51, 5.555, 11.989], [4.828, 3.056, 18.13], [1.816, 4.059, 16.147], [7.507, 4.172, 19.852], [2.057, 9.895, 17.239], [5.401, 7.059, 17.947], [1.053, 0.915, 13.437], [0.52, 1.696, 17.895], [4.615, 1.428, 17.022], [6.092, 4.424, 14.738], [8.675, 4.346, 18.8], [4.136, 4.233, 16.841], [0.707, 6.77, 20.288], [1.992, 5.985, 22.124], [7.186, 6.766, 20.118], [1.99, 7.096, 21.025], [1.459, 2.169, 19.66], [5.328, 7.125, 15.309], [2.099, 8.48, 21.687], [6.118, 2.054, 19.238], [4.036, 9.187, 19.613], [4.638, 4.429, 19.594], [10.396, 3.455, 15.889], [7.587, 2.446, 15.409], [3.49, 1.181, 19.499], [8.492, 3.142, 17.932], [4.943, 9.159, 16.67], [5.684, 7.834, 16.623]]}, "structure_after_r2SCAN": {"cell_angstrom": [10.5, 10.5, 31.0], "elements": "Si O O O O Si O Si O O O O O O O O Si O O O O Si Si O Si Si Si Si O O O O O O O O O Si O O O Si Si O O O Si O Si Si Si Si O O Si O O O O O O O Si Si O O Si Si O Si O O O O O O O Hf O O O O O O Hf Hf Hf Hf Hf Hf Hf O O Hf Hf Hf Hf Hf Hf Hf Hf Hf Hf O O O O O Hf O O O Hf O O Hf O O O O O O O O O O O O O Hf O O Hf O O O O O Hf O O O O O P U O U U O O O O O O O P O O O O P U O O O O O O O O O O P", "tags": "000001100110010111111111100010001000000110111110011101001001010011111110221112121112121112222121111112212212211121221112221222122211222211122112111111111111111111111111111111", "positions_angstrom": [[9.438, 1.567, 7.61], [3.667, 6.087, 7.769], [10.252, 8.343, 5.989], [7.912, 2.169, 7.763], [0.241, 3.894, 8.891], [0.893, 8.226, 12.241], [5.498, 2.022, 14.174], [0.986, 3.529, 7.518], [6.335, 0.138, 7.524], [6.306, 6.092, 12.281], [4.512, 10.233, 10.57], [3.45, 8.221, 9.293], [4.907, 9.695, 5.632], [1.161, 2.051, 11.118], [9.073, 8.654, 8.489], [1.19, 6.752, 12.849], [1.811, 5.439, 12.124], [7.081, 10.446, 11.132], [1.16, 5.424, 10.645], [4.211, 10.38, 13.131], [2.435, 8.813, 11.907], [6.219, 7.225, 11.074], [8.516, 0.524, 11.675], [10.071, 2.835, 13.038], [10.25, 4.999, 9.958], [6.342, 1.71, 7.88], [2.511, 9.424, 8.703], [1.383, 8.343, 6.193], [0.2, 9.06, 13.441], [2.467, 2.821, 7.64], [5.47, 8.047, 7.573], [5.261, 2.635, 7.063], [8.398, 2.055, 11.165], [9.355, 0.16, 6.829], [1.267, 4.969, 6.844], [10.402, 2.577, 6.754], [9.43, 6.233, 9.229], [3.481, 10.419, 6.044], [10.253, 1.352, 9.004], [1.736, 10.315, 9.785], [5.463, 6.638, 9.768], [2.72, 5.62, 6.523], [4.368, 1.517, 13.054], [9.206, 4.494, 11.117], [5.909, 1.747, 9.41], [5.088, 8.145, 11.941], [1.285, 2.441, 12.751], [7.583, 8.795, 6.244], [6.082, 9.27, 6.709], [5.748, 0.812, 10.685], [3.961, 9.381, 11.863], [9.174, 7.72, 9.842], [2.229, 6.995, 5.759], [9.902, 10.468, 11.033], [9.071, 9.065, 6.9], [2.196, 9.582, 5.474], [1.532, 4.124, 12.978], [1.453, 8.596, 7.799], [3.56, 4.339, 5.856], [7.705, 7.735, 10.651], [3.37, 10.364, 7.685], [10.395, 8.004, 10.92], [4.518, 7.212, 8.582], [3.714, 2.834, 6.543], [8.776, 0.321, 13.263], [7.133, 8.481, 16.541], [10.28, 10.568, 13.958], [8.864, 3.266, 12.122], [3.002, 2.274, 12.958], [0.56, 0.83, 10.265], [5.289, 1.881, 11.775], [3.457, 1.497, 5.613], [0.135, 10.167, 23.456], [3.64, 2.393, 23.665], [8.955, 9.239, 21.803], [9.901, 4.687, 19.466], [5.31, 8.995, 21.759], [7.138, 0.92, 25.045], [8.309, 1.1, 21.114], [7.134, 10.166, 23.458], [2.388, 2.71, 15.552], [10.436, 2.32, 20.752], [2.004, 3.905, 21.313], [5.386, 7.327, 25.476], [7.245, 5.671, 21.536], [3.638, 0.919, 25.044], [6.97, 2.599, 21.003], [7.139, 9.97, 21.272], [3.775, 10.635, 21.238], [1.886, 8.758, 23.941], [8.887, 3.511, 23.961], [8.885, 4.885, 25.43], [1.888, 2.07, 25.48], [9.182, 2.205, 16.497], [5.387, 8.757, 23.941], [10.31, 0.349, 21.435], [-0.026, 10.256, 17.685], [3.789, 10.553, 17.846], [5.207, 7.792, 20.016], [3.778, 5.07, 21.347], [7.923, 7.99, 18.35], [7.136, 6.177, 25.055], [3.636, 6.178, 25.055], [9.033, 6.398, 21.863], [8.886, 7.326, 25.476], [5.385, 10.132, 25.408], [5.29, 6.411, 21.619], [1.884, 4.885, 25.43], [5.388, 3.509, 23.962], [1.316, 5.841, 16.83], [8.753, 0.701, 17.719], [9.725, 8.505, 18.086], [0.136, 6.176, 25.054], [5.494, 3.796, 21.857], [3.634, 4.917, 23.476], [0.137, 0.92, 25.044], [8.317, 6.005, 17.997], [7.474, 3.436, 13.042], [6.732, 9.382, 19.408], [0.135, 4.918, 23.474], [5.386, 4.885, 25.429], [7.137, 4.919, 23.475], [1.934, 0.948, 21.56], [0.137, 2.395, 23.665], [8.889, 10.13, 25.409], [1.885, 7.326, 25.474], [5.643, 1.028, 21.454], [3.637, 7.641, 23.659], [0.136, 7.64, 23.657], [8.887, 8.756, 23.941], [3.278, 5.769, 14.599], [8.575, 3.801, 21.869], [1.888, 3.509, 23.961], [8.888, 2.069, 25.483], [7.136, 7.64, 23.658], [7.138, 2.395, 23.666], [10.073, 0.345, 15.546], [2.483, 3.531, 18.391], [0.011, 5.303, 21.36], [5.389, 2.07, 25.483], [1.888, 10.132, 25.409], [3.207, 6.963, 20.189], [0.439, 10.485, 19.66], [3.632, 10.166, 23.456], [6.601, 3.115, 14.285], [4.747, 6.053, 13.591], [3.454, 5.661, 12.02], [4.874, 3.371, 18.081], [1.791, 4.264, 16.169], [7.402, 4.514, 19.807], [2.004, 10.37, 17.341], [5.479, 7.311, 17.907], [1.017, 0.973, 13.478], [0.379, 2.082, 17.913], [4.622, 1.703, 17.027], [5.838, 4.419, 14.526], [8.546, 4.702, 18.73], [4.198, 4.514, 16.773], [0.659, 7.048, 20.241], [1.933, 6.282, 22.098], [7.16, 7.148, 20.136], [1.932, 7.374, 20.986], [1.488, 2.335, 19.621], [5.397, 7.258, 15.282], [2.058, 8.761, 21.64], [6.114, 2.341, 19.214], [3.99, 9.438, 19.575], [4.589, 4.748, 19.545], [10.346, 3.648, 15.793], [7.474, 2.664, 15.418], [3.506, 1.413, 19.526], [8.338, 3.525, 17.821], [4.712, 9.273, 16.561], [5.652, 8.082, 16.562]]}, "run_times": ["melt and quench of 2 cells with the learned potential PET-MAD, 64 runs (174 atoms): 2,369 to 5,615 s each on 4 vCPUs (AMD EPYC, Intel Xeon).", "r²SCAN relaxation, 128 runs (174 atoms): 483 to 8,116 s each on 16 vCPUs (AMD EPYC, Intel Xeon).", "HSE06 single point, 4 runs (174 atoms): 619 to 844 s each on 16 vCPUs (AMD EPYC)."]}